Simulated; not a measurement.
{"formula": "GeSi2P4", "space_group": "P-42m", "property": "plasma frequency and Fermi velocity", "method": {"name": "r²SCAN", "program": "The DFT code and BoltzTraP2 26.3.1", "known_error": "In our tests on 28 metals, its plasma frequencies missed the measured ones by 13% in the median and were mostly too high, most of all in the magnets Fe and FeSn, at 1.7 and 2.6 times the measured."}, "caution": "Some of these results are doubtful; see the notes after them.", "values": {"plasma_frequency_eV": null, "rms_fermi_velocity_1e5_m_per_s": null, "resistivity_times_mean_free_path_1e-16_ohm_m2": null}, "structure": {"cell": {"a": 5.097, "c": 5.192}, "sites": [["Ge", "1a", 0, 0, 0], ["Si", "2f", 0.5, 0, 0.5], ["P", "4n", 0.2785, 0.2785, 0.2343]], "relaxed_in": "r²SCAN", "starting_structure": "a calculated one from the Alexandria database"}, "ground_state": {"method": "r²SCAN", "program": "dft", "energy_above_hull_meV_per_atom": 51, "magnetic_order": "none"}, "notes_on_the_results": {"notes": ["BoltzTraP2 interpolated the bands from 364 irreducible k-points. The sums over the Fermi surface are at 300 K, without spin–orbit coupling. The plasma frequency is Drude's, unscreened. All electrons are taken to have one mean free path λ, which isn't calculated. Correlations that make electrons heavier are left out. The figures below failed a check, so they are only a guide, and aren't given as values.", "The plasma frequency is 0.21 eV in the ab plane and 0.19 along c, with a root mean square of 0.21. The root-mean-square velocity is 2.35 × 10⁵ m/s. On their own k-mesh, these sums have 0.006 states per eV and atom at the Fermi level.", "The resistivity times λ is 2800 × 10⁻¹⁶ Ω m² in the ab plane and 3300 along c, with a harmonic mean of 2900. A product of over 999 isn't given as a value, since it is only rough, and the k-mesh's noise can make it far too low.", "With under 0.02 states per eV and atom at the Fermi level the sums are unsure, since the k-meshes may miss or misjudge such small pockets of carriers. The valence and conduction bands overlap by next to nothing, if at all, so the number of carriers depends strongly on the temperature.", "A plasma frequency under 0.2 eV may be mostly the k-mesh's noise.", "The remaining notes are on the crystal's structure and ground state.", "The ground state's bands, in r²SCAN, touch or overlap only slightly, and that functional can close a real gap."]}, "run_times": {"this_property": ["r²SCAN single point with band energies, 2 runs (7 atoms, 320 k-points): 14 s (bands at 70 k-points) and 14 s (bands at 150 k-points) on 4 vCPUs (AMD EPYC).", "r²SCAN single point with band energies, 3 runs (7 atoms, 320 k-points): from 8 s (bands at 320 k-points) to 9 s (bands at 364 k-points) on 16 vCPUs (AMD EPYC), summing to 26 s.", "BoltzTraP2, band interpolation and Boltzmann transport, 3 runs (7 atoms, 4 bands): from 3 s (70 irreducible k-points) to 3 s (364 irreducible k-points) on 4 vCPUs (AMD EPYC), summing to 9 s.", "Together these used 9.4 vCPU-minutes."]}}